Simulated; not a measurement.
{"film": "amorphous Ga₂O₃", "defect": "one H in an oxygen vacancy", "method": "Plane-wave PAW DFT in VASP 6.6.1, with the potentials In_d, Ga_d_GW, Zn, O and H, at 450 eV, in a periodic amorphous cell of about 72 metal atoms, made self-consistent at the one k-point (¼, ¼, ¼). Each run begins with a rough one in PBEsol, which in a charged cell gives a BRMIX warning, as it starts from neutral atoms. Every run is a single point at a structure that r²SCAN relaxed in our DFT code, in a cell that a learned potential had quenched. A defect's structure is a minimum from a search about one site. It needn't be the lowest there, nor its charge the stable one. The cell has one defect for about 100 O, and a uniform background cancels any charge. Its O are matched to the perfect film's by the least movement, which also names any vacant site, and a distance from the defect is from the nearest of that site and its H. r²SCAN and LAK are meta-GGAs, and HSE06 is a screened hybrid. A quadrupole coupling, as NMR sees it, is C_Q = eQV_zz/h, where V_zz is the largest principal value in size of the electric field gradient at the nucleus, with the atoms at rest and no spin. η is that tensor's asymmetry, from 0 to 1, and near 1 the sign of C_Q means little. Q is 2.85783 for ²H, −25.58 for ¹⁷O, 772 for ¹¹⁵In, 107 for ⁷¹Ga and 122 for ⁶⁷Zn, in mb (Pyykkö, Mol. Phys. 116, 1328, 2018), the last good to 8%. The cores are frozen, so their polarisation is left out. The atoms described are any H, any hydroxyl's O, the nearest metal to any H on metal and, where electrons are trapped, the nearby metal or pair of metals whose spheres gain most s electrons in r²SCAN. Beside an H, those must also match the metals that hold the electrons in our DFT code. If that leaves no O or no metal, the most changed one is added, which is that within 4 Å whose 1s level the defect moves most, up or down. In, Ga and Zn count as bonded to O within 2.65, 2.35 and 2.5 Å, and to H within 2.45, 2.2 and 2.25, and H to O within 1.3.", "film's_making": "The film is modelled by 8 cubic, periodic and stoichiometric cells of 180 atoms, with no surface and no hydrogen of their own. A learned potential cooled each from a melt, at 10 K/ps from 1,900 to 700 K, at no pressure. r²SCAN relaxed the cells to zero pressure, though a cube keeps a shear stress of about 1 GPa, and aged them: it put a vacancy (neutral, and +2) or a proton at each O, or a hydride beside each metal atom, relaxed, undid that and relaxed again, and kept any form that was over 0.04 eV lower with no O–O or metal–metal bond. A wider search can still find lower ones. A sputtered or ALD film isn't made so, and its structure may differ.", "known_errors": "Against PySCF's r²SCAN with all electrons in 11 small molecules, the gradients at In, Ga and Zn were on average 10 to 12% too small with the usual potentials, and 2 to 4% with semicore ones, which free the next s and p shells. With either they were about 4% too small at O, and 3% too large at H. In four cells of amorphous InGaZnO₄, semicore potentials raised In's by 10%, Ga's by 9% and Zn's by 4%. No value here is corrected for that. In five defects' cells with the usual potentials, a cutoff of 600 eV or four k-points moved an element's in r²SCAN by under 1% on average. No larger cell was tried, and no second code has repeated a film.", "lab_check": "Against seven measured couplings of Zn, Ga and O in crystalline oxides and hydroxides, r²SCAN's median miss was 20%, which misses our bar of 15%, LAK's 20% and HSE06's 18%. r²SCAN's were 20 to 26% too small at three Ga, 43% at the one Zn, and up to 17% too large at three O. With semicore potentials, which we tried afterwards, its median miss was 18%. We found none at In or H, or in a film.", "series": "Quadrupole couplings: single H atoms in oxygen vacancies in amorphous Ga₂O₃", "cell": {"name": "cell 2, site 148, from a later search", "atoms_with_no_defect": "Ga72 O108", "side_Å": 12.88, "film's_density_g/cm³": 5.26}, "charge": "−1", "hydrogen_is": "H on metal", "metals_about_the_vacant_site_in_the_perfect_film": "Ga3", "atoms_within_4_Å_of_the_defect_or_described_below,_by_their_numbers_in_this_cell,_xyz_in_Å": "the vacant site: 0.89 0.58 1.35; H 179: 0.00 0.00 0.00; Ga 39: 0.54 -0.31 2.34; Ga 19: 0.83 2.08 1.54; Ga 14: 0.83 -0.96 -0.96; O 144: -0.83 -1.94 -1.15; O 150: 2.54 2.38 0.52; O 93: 1.90 0.82 -1.59; O 157: 2.41 -1.16 0.11; Ga 20: 3.09 0.70 -0.10; O 148: 2.10 -0.91 3.21; O 143: 0.04 2.76 -0.28; O 113: -0.10 -2.18 1.75; Ga 2: -1.47 -2.39 0.49; O 105: -1.19 2.43 2.00; O 131: -1.11 -0.20 3.32; Ga 35: -1.80 2.48 0.33; O 86: -2.92 1.11 -0.09; O 124: 1.30 3.46 2.74; Ga 23: 0.94 2.51 -2.06; O 79: 1.51 -1.63 -2.58; Ga 24: 3.87 0.07 2.95; O 95: 3.03 1.64 3.85; O 109: 4.39 0.36 1.17; Ga 58: -1.90 1.55 3.48; O 97: -3.02 -1.62 1.26; O 73: -0.28 2.10 4.49; Ga 0: 1.54 2.60 4.46; O 147: -2.21 1.70 -2.75; Ga 41: -1.72 -2.32 -2.76", "about_this_form": ["This form is a minimum in r²SCAN, but not in HSE06. Relaxing it in HSE06 in our DFT code led to another structure, with a move of 0.6 Å. All values here, HSE06's included, are at r²SCAN's structure.", "A wider search in r²SCAN has since found a lower form at this site and charge.", "Its H is bonded as at charge +1, and metals nearby trap the two further electrons. Except in Ga-rich films with no In, such forms nearly always lie over their site's form at +1 in HSE06, even with the Fermi level at the conduction edge."], "nuclei": [{"nucleus": "²H of atom 179", "is": "an H on metal", "neighbours_(and_how_many_O_each_metal_has)": "Ga at 1.59 Å (4 O); nearest O at 2.40 and 2.61 Å", "C_Q_MHz": {"r²SCAN": 0.066, "LAK": 0.069, "HSE06": 0.067}, "η": {"r²SCAN": 0.06, "LAK": 0.07, "HSE06": 0.06}}, {"nucleus": "¹⁷O of atom 144", "is": "the most changed O within 4 Å", "neighbours_(and_how_many_O_each_metal_has)": "Ga at 1.82 Å (4 O), Ga at 1.88 Å (5 O), Ga at 1.93 Å (4 O)", "from_the_defect_Å": 2.4, "in_the_perfect_film": "Ga at 1.82 Å (4 O), Ga at 1.88 Å (4 O), Ga at 2.00 Å (5 O)", "moved_from_there_Å": 0.36, "in_the_perfect_film_in_r²SCAN": {"C_Q_MHz": 5.92, "η": 0.21}, "C_Q_MHz": {"r²SCAN": 5.84, "LAK": 5.46, "HSE06": 6.05}, "η": {"r²SCAN": 0.42, "LAK": 0.43, "HSE06": 0.42}}, {"nucleus": "⁷¹Ga of atom 14", "is": "the nearest metal to an H on metal", "neighbours": "O at 1.89, 1.92, 1.93 and 2.17 Å; H at 1.59 Å; nearest metal Ga at 2.93 Å", "from_the_defect_Å": 1.59, "in_the_perfect_film": "O at 1.82, 1.83, 1.84 and 1.97 Å; nearest metal Ga at 2.77 Å", "moved_from_there_Å": 0.34, "in_the_perfect_film_in_r²SCAN": {"C_Q_MHz": 24.1, "η": 0.74}, "C_Q_MHz": {"r²SCAN": 39.2, "LAK": 39.3, "HSE06": 40.1}, "η": {"r²SCAN": 0.79, "LAK": 0.79, "HSE06": 0.8}}, {"nucleus": "⁷¹Ga of atom 39", "is": "a metal with a share of the trapped electrons", "neighbours": "O at 1.88, 1.92 and 2.06 Å; nearest metal Ga at 2.54 Å", "from_the_defect_Å": 1.38, "in_the_perfect_film": "O at 1.83, 1.86, 1.88, 2.03 and 2.15 Å; nearest metal Ga at 3.02 Å", "moved_from_there_Å": 0.52, "s_electrons_gained_in_r²SCAN": 0.12, "in_the_perfect_film_in_r²SCAN": {"C_Q_MHz": -21.3, "η": 0.66}, "C_Q_MHz": {"r²SCAN": 27.8, "LAK": 28.9, "HSE06": 28.7}, "η": {"r²SCAN": 0.41, "LAK": 0.47, "HSE06": 0.42}}, {"nucleus": "⁷¹Ga of atom 19", "is": "a metal with a share of the trapped electrons", "neighbours": "O at 1.89, 2.02, 2.10 and 2.10 Å; nearest metal Ga at 2.54 Å", "from_the_defect_Å": 1.51, "in_the_perfect_film": "O at 1.83, 1.86, 1.94, 1.99 and 2.02 Å; nearest metal Ga at 2.80 Å", "moved_from_there_Å": 0.38, "s_electrons_gained_in_r²SCAN": 0.09, "in_the_perfect_film_in_r²SCAN": {"C_Q_MHz": -16.5, "η": 0.37}, "C_Q_MHz": {"r²SCAN": -20.7, "LAK": -22.4, "HSE06": -21.6}, "η": {"r²SCAN": 0.44, "LAK": 0.4, "HSE06": 0.43}}], "other_atoms_within_4_Å": {"columns": "the atom (and its neighbours), its distance from the defect in Å, C_Q in MHz in the perfect film in r²SCAN, the same here in r²SCAN, LAK and HSE06, and η here in r²SCAN", "rows": ["O 150 (Ga3) 2.58 5.65 6.54 6.22 6.64 0.51", "O 93 (Ga4) 2.61 2.99 2.94 2.80 3.04 0.86", "O 157 (Ga3) 2.62 4.81 4.87 4.69 4.93 0.70", "Ga 20 (4 O, was 5 O) 2.63 20.0 46.6 46.8 47.6 0.36", "O 148 (Ga3) 2.67 5.79 5.50 5.08 5.70 0.41", "O 143 (Ga4) 2.78 -1.97 -2.03 -1.93 -2.10 0.67", "O 113 (Ga3) 2.80 6.47 6.75 6.38 6.90 0.12", "Ga 2 (4 O) 2.85 5.4 -11.3 -11.2 11.6 0.97", "O 105 (Ga3) 2.86 4.61 4.25 3.97 4.41 0.73", "O 131 (Ga3) 2.91 5.65 5.78 5.41 5.93 0.38", "Ga 35 (4 O) 3.08 35.0 29.3 29.3 30.4 0.39", "O 86 (Ga3) 3.13 4.39 5.02 4.57 5.30 0.46", "O 124 (Ga3) 3.23 5.90 5.28 4.95 5.44 0.34", "Ga 23 (5 O) 3.38 11.9 -11.0 -10.9 -11.3 0.84", "O 79 (Ga3) 3.41 5.94 6.10 5.83 6.23 0.55", "Ga 24 (5 O) 3.42 -15.4 -9.1 -9.2 -9.4 0.54", "O 95 (Ga3) 3.46 5.81 6.46 6.07 6.66 0.26", "O 109 (Ga3) 3.51 5.96 5.83 5.48 6.01 0.42", "Ga 58 (5 O, was 4 O) 3.64 -11.5 16.3 16.4 16.8 0.32", "O 97 (Ga3) 3.65 7.02 6.49 6.12 6.67 0.26", "O 73 (Ga3) 3.68 3.36 4.04 3.71 4.25 0.52", "Ga 0 (5 O) 3.77 12.3 19.4 19.5 20.0 0.35", "O 147 (Ga3) 3.92 -4.64 -4.53 -4.33 -4.66 0.83", "Ga 41 (5 O) 4.00 22.7 -16.5 -16.6 -17.0 0.15"]}, "run_times": ["r²SCAN ground state, with core levels and field gradients, in VASP, 2 runs (180 atoms): 494 to 594 s each on 16 vCPUs (AMD EPYC, Intel Xeon).", "LAK ground state, with core levels and field gradients, in VASP (180 atoms): 680 s on 16 vCPUs (Intel Xeon).", "HSE06 ground state, with core levels and field gradients, in VASP (180 atoms): 2,814 s on 16 vCPUs (Intel Xeon)."]}